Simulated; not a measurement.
{"formula": "CrMoF6", "space_group": "R-3", "property": "relaxed structure and formation energy", "method": {"name": "r²SCAN+U (U = 1 eV on Cr and 2.7 eV on Mo)", "program": "dft", "known_error": "On oxides and halides with a U in our tests, it missed measured formation enthalpies by 0.03 eV per atom and volumes by 1% on average. Its competing phases and elements may have used any of our builds. Put on one zero, their energies agreed within 0.13 meV per atom in nine of ten, but about one magnetic run in fifty ended in another state."}, "notes": ["A learned potential took the relaxation's first steps, and DFT finished it. No distortion of lower symmetry was looked for, except any that an order of spins or orbitals brings, so the crystal may be unstable against one.", "The hull is built from a list of measured and predicted phases of these elements, in the same method. Most of those were relaxed by a learned potential and then loosely by DFT, which in a few left the potential's cell as it was.", "The energies of the metals with a U, and of O₂, F₂ and Cl₂, each have a shift that is fitted to measured formation enthalpies.", "In our tests on fluorides of Cr and Co, the method favoured the metal's higher valence by about 0.2 eV per metal atom, which bears on the energy above the hull.", "The formation energy is relative to Cr's fitted energy, Mo's fitted energy and F₂'s fitted energy.", "The relaxed crystal is itself among the listed phases, one from the Materials Project.", "The gap in r²SCAN+U may be too narrow, but a U on Mo or W can also open a gap in a crystal that is really a metal.", "r²SCAN+U can choose the wrong magnetic order, or give one to a crystal that really has none."], "values": {"formation_energy_eV_per_atom": -2.925, "energy_above_hull_meV_per_atom": 0, "band_gap_eV": 3.07, "gap_is_direct": false, "least_direct_gap_eV": 3.82, "density_g_per_cm3": 4.23, "volume_Å3_per_atom": 12.86, "magnetic_order": "ferrimagnetic", "kind_of_order_is_decided_in_this_method": true, "net_moment_μB_per_formula_unit": 0.0, "dimensions_of_bonding": 3, "is_polar": false, "nearest_neighbours_Å": {"Cr–F": 1.91, "Mo–F": 2.06}, "neighbours": {"Cr": "6 F at 1.91 Å [CrF₆ octahedron]", "Mo": "6 F at 2.06 Å [MoF₆ octahedron]", "F": "1 Cr at 1.91 Å and 1 Mo at 2.06 Å (Cr–F–Mo 140°)"}, "shortest_distances_of_other_pairs_Å": {"Cr–Mo": 3.73}, "lowest_mixture_of_other_formulas": [{"formula": "CrF3", "space_group": "R-3c", "share_of_atoms": 0.5, "formation_energy_eV_per_atom": -3.044, "structure_is_from": "the Materials Project"}, {"formula": "MoF3", "space_group": "R-3c", "share_of_atoms": 0.5, "formation_energy_eV_per_atom": -2.795, "structure_is_from": "the Materials Project"}], "energy_above_that_mixture_meV_per_atom": -6}, "structure": {"cell": {"a": 5.067, "c": 13.883}, "sites": [["Cr", "3a", 0, 0, 0], ["Mo", "3b", 0, 0, 0.5], ["F", "18f", 0.0156, 0.3725, 0.7467]], "relaxed_in": "r²SCAN+U (U = 1 eV on Cr and 2.7 eV on Mo)", "before_relaxation": {"source": "a calculated one from the Materials Project", "space_group": "R-3", "cell": {"a": 5.03, "c": 13.871}, "sites": [["Cr", "3a", 0, 0, 0], ["Mo", "3b", 0, 0, 0.5], ["F", "18f", 0.014, 0.3692, 0.7469]]}}, "notes_on_the_results": {"notes": ["Through its 6 F, Cr shares corners with 6 Mo. Through its 6 F, Mo shares corners with 6 Cr.", "No other structure of this formula was found to lie lower.", "Occupations of the d shells' natural orbitals, out of 1 for each spin, with U = 1 eV on Cr and 2.7 eV on Mo: Cr, majority 0.97 × 3, 0.23 × 2 and minority 0.20 × 2, 0.10, 0.08 × 2; Mo, majority 0.98 × 3, 0.22 × 2 and minority 0.19 × 2, 0.09, 0.08 × 2.", "The band gap runs from the top of the valence bands at the zone-boundary point k = (0, 0, 1.5) in the spin of the negative moments to the bottom of the conduction bands at the zone-boundary point k = (0, 0.5, 1) in the other. The least direct gap within one spin lies at the zone-boundary point k = (0, 0.5, 1). Here k is in the reciprocal axes of the conventional cell."]}, "run_times": {"relaxation_and_ground_state": ["r²SCAN+U single point, 9 runs (spin-polarised): from 4 s (8 atoms, 98 k-points, light settings) to 18 s (8 atoms, 8×8×8 k-mesh) on 4 vCPUs (AMD EPYC), summing to 87 s.", "r²SCAN+U single point, 7 runs (spin-polarised): from 8 s (16 atoms, 54 k-points, light settings) to 37 s (32 atoms, 128 k-points) on 16 vCPUs (AMD EPYC), summing to 1.7 min.", "r²SCAN+U relaxation, 2 runs (8 atoms, 98 k-points, spin-polarised, 7 steps): 9 to 16 s each on 4 vCPUs (AMD EPYC).", "r²SCAN+U relaxation (32 atoms, 30 k-points, spin-polarised, 6 steps): 33 s on 16 vCPUs (AMD EPYC).", "r²SCAN+U single point, 2 runs (8 atoms, 98 k-points, light settings): 5 to 24 s each on 4 vCPUs (AMD EPYC).", "r²SCAN+U single point with band energies, 2 runs (8 atoms, 8×8×8 k-mesh, spin-polarised): 6 s (bands at 10 k-points) and 10 s (bands at 90 k-points) on 16 vCPUs (AMD EPYC).", "Together these used 50 vCPU-minutes."]}}